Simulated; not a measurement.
{"fragment": "Si3H8", "formula": "Si3H8", "covered_by": "Cl*, 6 in the cell, or 5.7 a nm²", "face": "δ-Ni₂Si(100)", "about": "Part of a network of reactions for the thermal atomic layer deposition of Ni2Si on itself. The slab was cut from the crystal at rev-vdW-DF2's lattice (a = 5.016, b = 3.715, c = 7.040 Å), and is 6.9 Å thick, with its lowest 44% of atoms held and Ni outermost. In rev-vdW-DF2 it had the lowest surface energy, by only 1 to 3%, of 57 endings of 9 low-index faces that aren't polar, each in its smallest cell, at chemical potentials midway between those of the film's equilibria with its two neighbouring solids. In rev-vdW-DF2's tests of this slab with Cl, CO and an adatom, a finer k-mesh than the energies' moved an energy of adsorption by up to 0.007 eV (0.5%), a wider cell (where the site was the same) by 0.009 eV (0.7%), and more held layers by 0.07 eV (5.0%), where the percentages are of those energies' mean size. The film is taken to be this form of the crystal, though it may grow in another, or be amorphous.", "method": "Plane-wave PAW DFT in our DFT code. rev-vdW-DF2 made the structures and vibrations, from starts that learned potentials proposed, and r²SCAN+rVV10, optB88-vdW and RPBE are single points on those structures. optB88-vdW is close kin to rev-vdW-DF2, so their agreement shows little. RPBE has no dispersion, so it binds large fragments too weakly, to the slab and to each other. A star marks what is adsorbed. Energies are electronic, with no zero-point energy unless they say so. PET-MAD ran with D3 dispersion. The slab is Ni48Si24, with its lowest 32 atoms held, in a cell of 1.05 nm² by 27.5 Å, with a dipole correction. Its k-mesh is 2×2 shifted for structures and 3×3 for energies, which are extrapolated from a Gaussian smearing of 0.2 eV. Each energy had a search for lower electronic states. rev-vdW-DF2's also tested for a magnet, and the other methods have spin only where it found one. In a bond or a structure the slab's atoms are marked (s) and the layer's (l), and z is from the slab's highest atom under the layer alone. Atoms count as bonded within 1.22 times the sum of their covalent radii plus 0.1 Å, and hollows of different stacking aren't told apart. Wavenumbers are with the slab held still, so by the reduced mass the stretch of a bond to one of its atoms is too low, by up to about half where that atom is much the lighter. The layer is held still too, so the stretch of a heavy atom's bond to one of its light atoms can be several times too low. The layer's copies are spectators, and whatever the equation names is added to them. Every structure has that same count, which stay whole on the slab but are arranged anew, and its energy is taken against the layer alone, as its own search arranged it, which needn't be the lowest way. What is added can squeeze the spectators into the rest of a small cell, which can cost more than on a wide face at this coverage. Only a metal atom that is added, bare or in a complex, may bond to spectators, and not if one of its ligands is their like. Any other bond to one counts as another species, and so as another step. Whether such a layer would form, or last at a process's temperature, isn't tested here.", "the_layer_alone_in_rev-vdW-DF2": {"copies_by_their_bonds": {"Cl to 2 Ni": 4, "Cl to 1 Ni and 1 Si": 2}}, "known_errors": ["Against 9 binding energies of H, O and small molecules on Ru, Rh and Ir, derived from measurements, the mean absolute error was 0.33 eV (29% of the mean size) in rev-vdW-DF2, 0.49 (43%) in r²SCAN+rVV10, 0.33 (29%) in optB88-vdW and 0.29 (25%) in RPBE. In rev-vdW-DF2, all of them were too strong. RPBE's error is mostly that of NH₃ and two alkanes, which it binds too weakly or not at all. In rev-vdW-DF2, 7 differences between them of over 0.2 eV (0.61 on average) were 25% off, and 100% had the right sign. So rev-vdW-DF2 missed our pass mark (0.2 eV and 25%, with differences under 50% off and 85% right in sign). Trends between faces are barely tested. No measured case had a halogen, a precursor or a large ligand, or was on Mo or a compound.", "That check is of clean faces. Among spectators only two values were checked, water's binding among O on Ru and CO's barrier to burning among O on Rh (with 0.44 of a layer, against the measured 0.5), and the mean absolute error was 0.18 eV (20% of the mean size) in rev-vdW-DF2, 0.33 (37%) in r²SCAN+rVV10, 0.18 (21%) in optB88-vdW and 0.27 (30%) in RPBE. These are too few for a pass.", "A lower arrangement may exist. A fragment that is no step's reactant has seldom had such a start.", "Of 161 random states and tops on covered faces, a search twice as long from another seed found one lower by over 0.1 eV for 29 (18%), by 1.12 eV at most, and only a higher one for 25. It found one for 1 of the 2 that had none.", "In 14 random cases with no spin in the narrower cells, VASP's r²SCAN+rVV10 gave the saddles' heights over their two ends within 0.008 eV of this program's on average (1.0% of their mean size), and 0.04 eV at worst."], "search": "The learned potential PET-MAD relaxed 56 starts, and then 32 changes to the lowest. The starts brought the free molecule down onto the layer or into a hole in it, or took its poses from the clean face, so a lower form may lie behind a barrier. Some were set aside, as it broke up (9 starts). Another learned potential relaxed the lowest again. DFT relaxed 6 of the proposed structures.", "reaction": "Si3H8(g) → Si3H8*", "its_energy_eV": {"covered": {"rev-vdW-DF2": -1.54, "r²SCAN+rVV10": -1.85, "optB88-vdW": -1.48, "RPBE": -0.41, "range": "1.44 eV, 109% of their mean size (0.37 eV without RPBE)", "signs": "agree"}, "clean": {"rev-vdW-DF2": -3.5, "r²SCAN+rVV10": -3.94, "optB88-vdW": -3.22, "RPBE": -2.22}}, "rise_from_the_clean_face_eV": {"rev-vdW-DF2": 1.96, "r²SCAN+rVV10": 2.09, "optB88-vdW": 1.74, "RPBE": 1.81, "range": "0.35 eV, 18% of their mean size (0.35 eV without RPBE)", "signs": "agree"}, "entrance": "PET-MAD pressed the molecule through the layer onto the slab and lifted it off in several ways, and DFT relaxed only the highest point of the lowest one or two, with the height of its centre held and springs that keep its bonds from stretching far, which can raise it. A point whose layer then moved by over 0.8 Å is passed over, so the easiest way in may be lower. It lay 3.6 Å from the slab, and at -0.31 eV against the free molecule in rev-vdW-DF2. So no clear barrier over the gas was seen, but the potential may hide one further in.", "in_rev-vdW-DF2": {"bonded": "Si to 2 Ni; H to 1 Ni (×2)", "bonded_on_the_clean_face": "Si to 1 Ni and 1 Si; Si to 2 Ni (×2); H to 1 Ni (×3)", "bonds_to_the_slab_Å": {"Si8–Ni(s)": [2.28, 2.43], "H10–Ni(s)": [1.55], "H11–Ni(s)": [1.59]}, "own_bonds_Å": {"Si1–H2": 1.49, "Si1–H3": 1.49, "Si1–H4": 1.5, "Si1–Si5": 2.35, "Si5–H6": 1.49, "Si5–H7": 1.49, "Si5–Si8": 2.35, "Si8–H9": 1.49, "Si8–H10": 1.76, "Si8–H11": 1.67}, "bader_charge_e": 0.17, "bader_charges_e": {"Si1": 1.95, "Si5": 1.41, "Si8": 1.44}, "work_function_eV": {"the_layer_alone": 5.86, "with_it": 5.41}, "wavenumbers_cm-1": "29 47 74 83 117 124 172 237 325 356 402 426 432 491 501 652 663 720 758 841 882 915 916 920 1214 1496 1690 2141 2144 2147 2157 2161 2172", "to_the_nearest_spectators_Å": ["H9–Cl(l) 2.62", "H11–Cl(l) 2.70", "H6–Cl(l) 3.13"], "structure_Å": "Si1 0.00 0.00 5.11; H2 -0.72 0.11 6.41; H3 1.47 0.09 5.35; H4 -0.30 -1.33 4.50; Si5 -0.66 1.68 3.61; H6 -2.14 1.69 3.46; H7 -0.17 3.03 4.04; Si8 0.42 0.94 1.65; H9 1.63 0.21 2.14; H10 -0.71 -0.37 1.37; H11 1.06 2.34 1.00; Ni(s) 1.09 1.83 -0.51; Ni(s) -0.61 -0.02 -0.14; Cl(l) 3.54 -1.45 1.47; Cl(l) 3.18 3.96 1.43; Cl(l) -4.48 1.35 1.40"}, "doubts": ["Some of these results are doubtful; see the notes after them."], "notes_on_the_results": {"doubts": ["In rev-vdW-DF2 2 of 6 starts of Si3H8* didn't stay as they were. The lowest of those became SiH3SiH2SiH2* + H*, 0.06 eV above the given state, which may be short-lived.", "On PET-MAD 9 of 56 starts of Si3H8* broke up, so it may split where it reaches the slab, as most of those starts put it in a ready hole in the layer. Its state is only the lowest that stayed whole.", "On PET-MAD 71 of 112 starts of Si3H8* on the clean face broke up, so it may split as it lands. Its state is only the lowest that stayed whole."]}, "run_times": ["a search for a fragment's layers with the learned potential PET-MAD (86 atoms): 2,637 s on 16 vCPUs (AMD EPYC).", "anneals by molecular dynamics, and relaxations with a learned potential, and not DFT (78 atoms): 63 s on one shared H100.", "relaxations with a learned potential, and not DFT, 2 runs (78 to 89 atoms): 1 s each on one shared H100.", "rev-vdW-DF2 relaxation of a slab in our DFT code, 10 runs (78 to 89 atoms): 54 to 322 s each on 16 vCPUs (AMD EPYC, Intel Xeon).", "rev-vdW-DF2 single point on a slab in our DFT code, with a search for lower electronic states, 6 runs (78 to 89 atoms): 28 to 574 s each on 16 vCPUs (AMD EPYC, Intel Xeon).", "a search for a fragment's poses with the learned potential PET-MAD (83 atoms): 1,081 s on 16 vCPUs (AMD EPYC).", "a search for a fragment's poses among spectators with the learned potential PET-MAD (89 atoms): 686 s on 16 vCPUs (AMD EPYC).", "r²SCAN+rVV10 single point on a slab in our DFT code, with a search for lower electronic states, 3 runs (78 to 89 atoms): 148 to 555 s each on 16 vCPUs (AMD EPYC, Intel Xeon).", "optB88-vdW single point on a slab in our DFT code, with a search for lower electronic states, 3 runs (78 to 89 atoms): 48 to 111 s each on 16 vCPUs (AMD EPYC, Intel Xeon).", "RPBE single point on a slab in our DFT code, with a search for lower electronic states, 3 runs (78 to 89 atoms): 48 to 117 s each on 16 vCPUs (AMD EPYC, Intel Xeon).", "rev-vdW-DF2 force constants of an adsorbate by finite differences in our DFT code, 2 runs (89 atoms): 446 to 710 s each on 16 vCPUs (AMD EPYC).", "rev-vdW-DF2 relaxation with a molecule's height held in our DFT code, with the learned potential PET-MAD choosing the steps, 2 runs (89 atoms): 71 to 263 s each on 16 vCPUs (AMD EPYC, Intel Xeon)."]}